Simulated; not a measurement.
{"formula": "FeGa3", "space_group": "P4_2/mnm", "property": "relaxed structure and formation energy", "method": {"name": "r²SCAN", "program": "dft", "known_error": "On alloys and other crystals with few anions or none in our tests, it missed measured formation enthalpies by 0.05 eV per atom and volumes by 1.5% on average."}, "notes": ["A learned potential took the relaxation's first steps, and DFT finished it. No distortion of lower symmetry was looked for, except any that an order of spins or orbitals brings, so the crystal may be unstable against one.", "The hull is built from a list of measured and predicted phases of these elements, in the same method. Most of those were relaxed by a learned potential and then loosely by DFT, which in a few left the potential's cell as it was.", "In our tests the cohesive energies of 22 transition metals missed by 0.4 eV per atom on average, and a compound carries its elements' errors in proportion.", "A label such as Ga1 counts that element's sites, in the structure's order.", "The formation energy is relative to ferromagnetic bcc Fe and α-Ga.", "Our list of phases has no other structure of this formula, so none was compared.", "r²SCAN puts the magnetic metals Cr, Fe and Co too low in energy beside many of their compounds, so one that has been made can seem unstable, most of all where that element is among its competing phases. In our tests, the formation energies of CoSb, Co₂P, Zr₂Co, HfCo₂, FeGe, FeSi and Cr₃Si lay about 0.1 to 0.2 eV per atom above measured ones, but those of Pt's alloys with Cr or Fe (CrPt₃, FePt, FePt₃ and Fe₃Pt) lay about as far below.", "In an intermetallic compound, boride, carbide or silicide of a transition metal, the gap in r²SCAN can be too wide as well as too narrow."], "caution": "Some of these results are doubtful; see the notes after them.", "structure": {"cell": {"a": 6.185, "c": 6.495}, "sites": [["Fe", "4f", 0.157, 0.157, 0], ["Ga", "4c", 0, 0.5, 0], ["Ga", "8j", 0.3447, 0.3447, 0.2637]], "relaxed_in": "r²SCAN", "before_relaxation": {"source": "a measured one from the Crystallography Open Database", "space_group": "P4_2/mnm", "cell": {"a": 6.263, "c": 6.555}, "sites": [["Fe", "4f", 0.1563, 0.1563, 0], ["Ga", "4c", 0, 0.5, 0], ["Ga", "8j", 0.3444, 0.3444, 0.262]]}}, "values": {"formation_energy_eV_per_atom": -0.103, "energy_above_hull_meV_per_atom": 0, "cohesive_energy_eV_per_atom": 3.4, "band_gap_eV": 0.61, "gap_is_direct": false, "least_direct_gap_eV": 0.89, "density_g_per_cm3": 7.08, "volume_Å3_per_atom": 15.53, "magnetic_order": "none", "dimensions_of_bonding": 3, "is_polar": false, "nearest_neighbours_Å": {"Fe–Ga": 2.33}, "neighbours": {"Fe": "8 Ga (2 at 2.33, 2 at 2.37 and 4 at 2.47 Å) and 1 Fe at 2.75 Å", "Ga1": "2 Fe at 2.33 Å (180° apart) and 8 Ga (4 at 2.80 and 4 at 2.90 Å)", "Ga2": "3 Fe (1 at 2.37 and 2 at 2.47 Å) and 5 Ga (1 at 2.72, 2 at 2.80 and 2 at 2.90 Å)"}, "lowest_mixture_of_other_formulas": [{"formula": "FeGa4", "space_group": "Im-3m", "share_of_atoms": 0.781, "formation_energy_eV_per_atom": -0.077, "structure_is_by_analogy": true}, {"formula": "Fe3Ga4", "space_group": "C2/m", "share_of_atoms": 0.219, "formation_energy_eV_per_atom": -0.113, "structure_is_from": "the Materials Project"}], "energy_above_that_mixture_meV_per_atom": -18}, "measured": ["Measured at an unlisted temperature: a = 6.263 Å and c = 6.555 Å (Häussermann et al., Journal of Solid State Chemistry 165, 94, 2002; COD 1534868). The relaxed volume is 3.4% smaller. In the measured cell, the relaxed fractional coordinates put every atom within 0.02 Å of its measured place.", "The measured enthalpy of formation is −0.257 ± 0.022 eV per atom, by high-temperature direct synthesis calorimetry, taken here to be of the form with space group P4_2/mnm (Meschel and Kleppa, Journal of Alloys and Compounds, 1999).", "Measurements find no magnetic order, by magnetic susceptibility and heat capacity, on a single crystal (a diamagnet, up to 300 K; Wagner-Reetz et al., arXiv:1405.3152, 2014).", "The measured Debye temperature is about 382 K, from the low-temperature heat capacity, on a single crystal (Gamża et al., arXiv:1405.2369, 2014).", "The measured highest infrared-active phonon that isn't an LO mode is 332 cm⁻¹, at 300 K, by infrared reflectance, on a single crystal (Martin et al., arXiv:2302.12137, 2023).", "The measured isomer shift of its Fe atoms is 0.28 mm/s, against α-iron, at 300 K, by Mössbauer spectroscopy, on a powder (Ahmed et al., “Synthesis and characterization of the semiconducting intermetallic compound FeGa₃”).", "The measured quadrupole splitting of its Fe atoms is 0.31 mm/s, at room temperature, by Mössbauer spectroscopy, on a powder (Martin et al., arXiv:2302.12137, 2023).", "A measured enthalpy of formation is usually for about 298 K, and from the elements in their standard states. It includes zero-point motion and the heat that the compound and its elements take up from 0 K, which a calculated formation energy leaves out.", "A measured gap includes the effects of vibrations and of spin–orbit coupling, which usually narrow it, and an optical one is lower again by the exciton's binding. Where the gap is indirect, a value that isn't said to be direct or indirect may be the lowest direct gap.", "Measured: formation enthalpy -99.2 kJ/mol (powder, 298 K, direct synthesis calorimetry).", "Measured: formation enthalpy -99.2 kJ/mol, or -0.257 eV/atom (powder, 298 K, direct synthesis calorimetry).", "Measured: volume 16.12 Å³/atom (diffraction).", "Measured: volume 16.07 Å³/atom (diffraction)."], "notes_on_the_results": {"notes": ["With a gap as narrow as this crystal's, r²SCAN can put the wrong valley lowest, as it does in Ge.", "The relaxed crystal is itself among the listed phases, one from the Materials Project, and the Materials Project or the COD lists a sample in its space group.", "No moments survive from a start with parallel spins.", "The band gap is indirect, from A to a point near k = (0, 0, 0.39). The least direct gap lies at a point near k = (0, 0, 0.38). Here k is in the reciprocal axes of the conventional cell."]}, "run_times": {"relaxation_and_ground_state": ["r²SCAN single point, 3 runs (16 atoms): from 30 s (150 k-points) to 5.2 min (36 k-points, spin-polarised) on 4 vCPUs (Intel Xeon), summing to 6.5 min.", "r²SCAN relaxation (16 atoms, 5×5×5 k-mesh, 5 steps): 16 s on 16 vCPUs (AMD EPYC).", "r²SCAN single point with band energies (16 atoms, 5×5×5 k-mesh, bands at 59 k-points): 7 s on 16 vCPUs (AMD EPYC).", "r²SCAN single point with band energies, 2 runs (16 atoms, 5×5×5 k-mesh): 28 s (bands at 10 k-points) and 35 s (bands at 6 k-points) on 4 vCPUs (Intel Xeon).", "Together these used 36 vCPU-minutes."]}}